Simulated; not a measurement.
{"guest": "Ti", "face": "tetragonal MoSi₂(110)", "about": "Ti in place of Si, from the face inwards. That bears on whether it gathers at the face of a growing film of MoSi2, or is buried in it. The face was cut from the crystal with a = 3.22, c = 7.87 Å, with Mo and Si outermost.", "method": "Plane-wave PAW DFT in VASP 6.6.1, with its usual datasets at 450 eV. rev-vdW-DF2 made the structures, from the proposals of the learned potential PET-MAD. RPBE, BEEF-vdW and r²SCAN+rVV10 are single points on those, with all lengths scaled to each one's own lattice. The face is an ideal one, in a small cell with no other defect, and energies are electronic unless they say otherwise. The slab is Mo18Si36, 11.4 Å thick with its lowest 18 atoms held, in a cell of 0.54 nm² by 24.9 Å. Its k-mesh is 3×3 for structures and 5×5 for energies, which are extrapolated from a Gaussian smearing of 0.2 eV, and have a dipole correction. The slab's runs have no spin, and each state was tested for a magnet from one start in rev-vdW-DF2. Against rev-vdW-DF2's, lengths are +0.5% in RPBE, +0.0% in BEEF-vdW, -0.5% in r²SCAN+rVV10. The guest is counted from solid Ti, and the atom that it replaces from solid Si, which needn't be in equilibrium with this compound.", "search": "One Si atom was replaced in each of 3 of its planes. At each site, PET-MAD relaxed 32 starts up to 1.5 Å off the site, and DFT the lowest one or two that stayed within 2.4 Å of it and left the other atoms on theirs. Any structure in which whole planes of the film had slid was set aside, even if lower, since these values are for the unfaulted film. The guest may be lower between the atoms, on top of the face, or where a neighbour has filled the site, none of which is sought here, and nor is any barrier.", "known_errors": ["Our check against measurements, mostly quoted ones, had only lone atoms in pure metals, with no halogen and only two on a lattice site. It added the interstitials' zero-point energies. For the deepest H's energy against the enthalpy of solution in the bulk, in 14 cases (H), rev-vdW-DF2 was off by a mean 0.11 eV (24% of their mean size), and by 21% in the changes between them, which met our mark. The first figure is 42% in RPBE, 52% in BEEF-vdW and 23% in r²SCAN+rVV10. For the face's state against the deepest, beside the enthalpy of segregation, in 15 cases (C, S, Si and H), rev-vdW-DF2 was off by a mean 0.29 eV (23% of their mean size), and by 56% in the changes between them, which missed our mark. The first figure is 25% in RPBE, 25% in BEEF-vdW and 30% in r²SCAN+rVV10. Those on a lattice site were off by 0.70 eV (50%) and 0.75 eV (79%), against measurements that we had marked beforehand as weak.", "In random samples, the differences between a case's states and tops moved by a mean 0.01 eV (1% of their mean size) and at most 0.10 eV, in 174 cases, with two more k-points each way in rev-vdW-DF2. Lone atoms' formation energies then moved by a mean 0.01 eV (1% of their mean size) and at most 0.14 eV, in 171 cases. The Bader charges' grid wasn't tested.", "Our DFT code, a second code with its own datasets, differed on the energies between states and tops by a mean 0.02 eV (1% of their mean size) and at most 0.14 eV, in 122 cases, and in r²SCAN+rVV10 by a mean 0.02 eV (1% of their mean size) and at most 0.15 eV, in 122 cases. It didn't repeat the formation energies.", "On lattice sites, a larger slab moved those differences in rev-vdW-DF2 by a mean 0.11 eV (13% of their mean size) and at most 0.53 eV, in 18 cases, and the formation energies by a mean 0.09 eV (5% of their mean size) and at most 0.59 eV, in 20 cases.", "Between the atoms, a larger slab moved those differences in rev-vdW-DF2 by a mean 0.08 eV (4% of their mean size) and at most 0.37 eV, in 9 cases, and the formation energies by a mean 0.05 eV (4% of their mean size) and at most 0.20 eV, in 9 cases.", "With three times the starts, on the same potential, 1 of 119 states and 1 of 15 tops were new or over 0.05 eV lower."], "sites": [{"site_under_the_outermost_atoms_Å": 0.0, "the_guest_lies": "in the site", "formation_energy_eV": {"rev-vdW-DF2": -0.41, "RPBE": -0.36, "BEEF-vdW": -0.39, "r²SCAN+rVV10": -0.39, "range": "0.05 eV, 13% of their mean size", "signs": "agree"}, "energy_over_that_at_4.5_Å_eV": {"rev-vdW-DF2": -1.21, "RPBE": -1.24, "BEEF-vdW": -1.27, "r²SCAN+rVV10": -1.24, "range": "0.06 eV, 5% of their mean size", "signs": "agree"}, "in_rev-vdW-DF2": {"move_off_the_site_Å": 0.1, "height_over_the_clean_face's_outermost_atoms_Å": 0.08, "nearest_neighbours_Å": {"Si": [2.58, 2.61, 2.61, 2.69], "Mo": [2.67, 2.71, 2.71, 2.73]}, "bader_charge_e": 1.11, "largest_move_of_a_film_atom_Å": 0.1, "it_and_its_neighbours_Å": "Ti 0.00 0.00 0.08; Si 1.29 -2.23 0.09; Si 1.28 2.28 0.09; Si -2.61 0.03 0.08; Mo -1.33 2.31 -0.12; Si -0.66 1.15 -2.27; Mo 2.70 -0.01 -0.09; Mo -1.34 -2.35 -0.09; Mo 0.67 -1.17 -2.30"}}, {"site_under_the_outermost_atoms_Å": 2.3, "the_guest_lies": "in the site", "formation_energy_eV": {"rev-vdW-DF2": 0.56, "RPBE": 0.64, "BEEF-vdW": 0.64, "r²SCAN+rVV10": 0.63, "range": "0.08 eV, 13% of their mean size", "signs": "agree"}, "energy_over_that_at_4.5_Å_eV": {"rev-vdW-DF2": -0.24, "RPBE": -0.24, "BEEF-vdW": -0.25, "r²SCAN+rVV10": -0.23, "range": "0.02 eV, 8% of their mean size", "signs": "agree"}, "in_rev-vdW-DF2": {"move_off_the_site_Å": 0.09, "height_over_the_clean_face's_outermost_atoms_Å": -2.18, "nearest_neighbours_Å": {"Mo": [2.53, 2.65, 2.67, 2.67, 2.75], "Si": [2.61, 2.66, 2.66, 2.7, 2.71]}, "bader_charge_e": 1.14, "largest_move_of_a_film_atom_Å": 0.15, "it_and_its_neighbours_Å": "Ti 0.00 0.00 -2.18; Mo 0.68 -1.17 -0.03; Si 1.30 -2.26 -2.26; Mo -1.33 2.30 -2.26; Si 1.32 2.31 -2.25; Si -2.66 0.01 -2.25; Mo 2.67 -0.03 -2.31; Mo -1.31 -2.32 -2.31; Si -0.69 1.20 0.14; Si -0.66 1.15 -4.54; Mo 0.67 -1.17 -4.58"}}, {"site_under_the_outermost_atoms_Å": 4.5, "the_guest_lies": "in the site", "formation_energy_eV": {"rev-vdW-DF2": 0.81, "RPBE": 0.88, "BEEF-vdW": 0.88, "r²SCAN+rVV10": 0.86, "range": "0.07 eV, 8% of their mean size", "signs": "agree"}, "in_rev-vdW-DF2": {"move_off_the_site_Å": 0.06, "height_over_the_clean_face's_outermost_atoms_Å": -4.49, "nearest_neighbours_Å": {"Si": [2.62, 2.65, 2.65, 2.65, 2.68, 3.18, 3.18], "Mo": [2.62, 2.65, 2.67, 2.67, 2.72]}, "bader_charge_e": 1.15, "largest_move_of_a_film_atom_Å": 0.07, "it_and_its_neighbours_Å": "Ti 0.00 0.00 -4.49; Si 1.31 -2.27 -4.54; Mo 0.68 -1.18 -2.25; Mo -1.32 2.29 -4.55; Si -2.65 0.01 -4.54; Si 1.32 2.30 -4.54; Si -0.67 1.16 -2.20; Mo -1.32 -2.32 -4.55; Mo 2.67 -0.02 -4.55; Si -0.66 1.15 -6.82; Mo 0.67 -1.17 -6.85; Si -1.94 -1.16 -2.25; Si 1.97 1.09 -2.25"}}], "run_times": ["rev-vdW-DF2 single points on a crystal at several volumes in VASP, 3 runs (2 to 3 atoms): 395 to 539 s each on 16 vCPUs (AMD EPYC).", "RPBE single points on a crystal at several volumes in VASP, 3 runs (2 to 3 atoms): 23 to 72 s each on 16 vCPUs (AMD EPYC).", "BEEF-vdW single points on a crystal at several volumes in VASP, 3 runs (2 to 3 atoms): 395 to 542 s each on 16 vCPUs (AMD EPYC).", "r²SCAN+rVV10 single points on a crystal at several volumes in VASP, 3 runs (2 to 3 atoms): 160 to 568 s each on 16 vCPUs (AMD EPYC).", "a search with the learned potential PET-MAD, 4 runs (54 atoms): 45 to 53 s each on 16 vCPUs (AMD EPYC, Intel Xeon).", "rev-vdW-DF2 relaxation of a slab in VASP, with the learned potential PET-MAD choosing the steps, 5 runs (54 atoms): 353 to 569 s each on 16 vCPUs (AMD EPYC, Intel Xeon).", "rev-vdW-DF2 single point on a slab in VASP, with Bader's charges by critic2, 4 runs (54 atoms): 416 to 922 s each on 16 vCPUs (AMD EPYC, Intel Xeon).", "RPBE, BEEF-vdW and r²SCAN+rVV10 single points on a slab in VASP, 4 runs (54 atoms): 2,159 to 5,129 s each on 16 vCPUs (AMD EPYC, Intel Xeon).", "rev-vdW-DF2 test for spin in VASP, 4 runs (54 atoms): 1,148 to 5,185 s each on 16 vCPUs (AMD EPYC, Intel Xeon)."]}